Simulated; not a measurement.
{"formula": "Na2RaSi2O6", "space_group": "P2_1", "property": "relaxed structure and formation energy", "method": {"name": "r²SCAN", "program": "dft", "known_error": "On oxides and halides in our tests, it missed measured formation enthalpies by 0.07 eV per atom and volumes by 1% on average."}, "notes": ["A learned potential took the relaxation's first steps, and DFT finished it. No distortion of lower symmetry was looked for, except any that an order of spins or orbitals brings, so the crystal may be unstable against one.", "The values with spin–orbit coupling rest on a further run, with no atom moved. All the others leave it out.", "The hull is built from a list of measured and predicted phases of these elements, in the same method. Most of those were relaxed by a learned potential and then loosely by DFT, which in a few left the potential's cell as it was.", "A label such as Na1 counts that element's sites, in the structure's order.", "The formation energy is relative to bcc Na, bcc Ra, diamond Si and O₂ molecules.", "Our list of phases has no other structure of this formula, so none was compared.", "Nearly all the compounds of Ra from which the hull is built are copies of like elements' compounds, so a missing competing phase is likelier than usual.", "Radium has no stable isotope, so this crystal is radioactive.", "The gap in r²SCAN is typically 20 to 30% too narrow, by our tests."], "structure": {"cell": {"a": 5.789, "b": 4.803, "c": 11.524, "beta": 91.79}, "sites": [["Na", "2a", 0.178, 0, 0.4862], ["Na", "2a", 0.3048, 0.497, 0.3267], ["Ra", "2a", 0.2522, 0.9874, 0.0992], ["Si", "2a", 0.2255, 0.0455, 0.7997], ["Si", "2a", 0.3244, 0.5391, 0.6491], ["O", "2a", 0.007, 0.4711, 0.1347], ["O", "2a", 0.1858, 0.3697, 0.7521], ["O", "2a", 0.2213, 0.4778, 0.5215], ["O", "2a", 0.2579, 0.8715, 0.6766], ["O", "2a", 0.4022, 0.9949, 0.3285], ["O", "2a", 0.4581, 0.0135, 0.8782]], "relaxed_in": "r²SCAN", "before_relaxation": {"source": "a guess, made by putting other elements into another crystal's structure, with its cell estimated from like compounds, by learned potentials and a fit to DFT's volumes", "space_group": "P2_1", "cell": {"a": 5.773, "b": 4.834, "c": 11.584, "beta": 91.66}, "sites": [["Na", "2a", 0.1804, 0, 0.4871], ["Na", "2a", 0.3029, 0.4989, 0.3296], ["Ra", "2a", 0.2532, 0.9953, 0.0976], ["Si", "2a", 0.2262, 0.0459, 0.7993], ["Si", "2a", 0.3255, 0.5388, 0.6494], ["O", "2a", 0.0084, 0.4709, 0.1359], ["O", "2a", 0.1856, 0.3681, 0.751], ["O", "2a", 0.2234, 0.4773, 0.5223], ["O", "2a", 0.2601, 0.8694, 0.6773], ["O", "2a", 0.4001, 0.9953, 0.328], ["O", "2a", 0.4592, 0.0148, 0.8783]]}}, "values": {"formation_energy_eV_per_atom": -2.83, "energy_above_hull_meV_per_atom": 5, "cohesive_energy_eV_per_atom": 5.56, "band_gap_eV": 4.7, "gap_is_direct": false, "least_direct_gap_eV": 4.77, "density_g_per_cm3": 4.4, "volume_Å3_per_atom": 14.56, "magnetic_order": "none", "formation_energy_with_spin_orbit_eV_per_atom": -2.829, "band_gap_with_spin_orbit_eV": 4.67, "least_direct_gap_with_spin_orbit_eV": 4.77, "dimensions_of_bonding": 3, "is_polar": true, "nearest_neighbours_Å": {"Si–O": 1.6, "Na–O": 2.27, "Ra–O": 2.76}, "neighbours": {"Na1": "5 O at 2.27 to 2.55 Å", "Na2": "6 O at 2.31 to 2.77 Å [1 more O at 3.31 Å]", "Ra": "8 O at 2.76 to 3.16 Å [1 more O at 3.67 Å]", "Si1 and Si2": "4 O at 1.60 to 1.68 Å [SiO₄ tetrahedron, angles 102 to 117°]", "O1 and O6": "1 Si at 1.60 to 1.61 Å, 3 Ra at 2.76 to 3.05 Å and 1 Na at 2.76 to 2.77 Å", "O2": "2 Si at 1.66 and 1.67 Å (129° apart) and 1 Ra at 3.16 Å", "O3": "1 Si at 1.60 Å and 4 Na (2 at 2.31, 1 at 2.34 and 1 at 2.55 Å)", "O4": "2 Si at 1.66 and 1.68 Å (132° apart) and 2 Na at 2.31 and 2.60 Å", "O5": "1 Si at 1.61 Å, 3 Na (1 at 2.27, 1 at 2.46 and 1 at 2.48 Å) and 1 Ra at 2.76 Å"}, "shortest_distances_of_other_pairs_Å": {"Si–Si": 3.0, "Na–Si": 3.01, "Na–Na": 3.11, "Ra–Si": 3.46, "Na–Ra": 3.53}, "lowest_mixture_of_other_formulas": [{"formula": "Na2SiO3", "space_group": "Cmc2_1", "share_of_atoms": 0.545, "formation_energy_eV_per_atom": -2.555, "structure_is_from": "the Materials Project"}, {"formula": "RaSiO3", "space_group": "P2_12_12_1", "share_of_atoms": 0.455, "formation_energy_eV_per_atom": -3.17, "structure_is_by_analogy": true}], "energy_above_that_mixture_meV_per_atom": 5}, "notes_on_the_results": {"notes": ["Through its 5 O, Na1 shares edges with 4 Na and 1 Si, and corners with 4 Na (Na–O–Na 95 to 158°), 1 Ra and 4 Si. Through its 6 O, Na2 shares faces with 2 Ra, edges with 2 Na and 2 Si, and corners with 4 Na (Na–O–Na 95 to 154°), 2 Ra and 3 Si. Through its 8 O, Ra shares faces with 2 Na, edges with 6 Ra and 2 Si, and corners with 3 Na and 5 Si. Through its 4 O, Si1 shares edges with 1 Na and 2 Ra, and corners with 2 Na, 3 Ra and 2 Si (Si–O–Si 129 to 132°). Through its 4 O, Si2 shares edges with 2 Na, and corners with 5 Na, 2 Ra and 2 Si (Si–O–Si 129 to 132°).", "The relaxed crystal is itself among the listed phases, one built by analogy with a form of Na₂BaSi₂O₆.", "No moments survive from a start with parallel spins.", "The band gap is indirect, from the zone-boundary point k = (0.5, 0, −0.5) to Γ. The least direct gap lies at Γ. Here k is in the reciprocal axes of the conventional cell."]}, "run_times": {"relaxation_and_ground_state": ["The learned potential PET-MAD, first guess at the structure, which DFT may not use (22 atoms): 12 s on 4 vCPUs (AMD EPYC).", "r²SCAN single point, 2 runs (22 atoms): 34 s (24 k-points) and 2.5 min (32 k-points, spin-polarised) on 4 vCPUs (Intel Xeon).", "r²SCAN single point (22 atoms, 120 k-points): 25 s on 16 vCPUs (Intel Xeon).", "r²SCAN relaxation (22 atoms, 32 k-points, 11 steps): 95 s on 16 vCPUs (Intel Xeon).", "r²SCAN single point with band energies (22 atoms, 32 k-points, bands at 89 k-points): 33 s on 16 vCPUs (Intel Xeon).", "r²SCAN single point with band energies, 2 runs (22 atoms, 32 k-points): 68 s (bands at 10 k-points) and 79 s (bands at 20 k-points) on 4 vCPUs (Intel Xeon).", "r²SCAN+SOC single point with band energies (22 atoms, 24 k-points, bands at 11 k-points): 93 s on 16 vCPUs (Intel Xeon).", "Together these used 89 vCPU-minutes."]}}